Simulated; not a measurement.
{"subject": "Segregation of Ga to the coincidence interface of Cu(111) with N-terminated TiN(111)", "series": ["Guests at the coincidence interface of Cu(111) with N-terminated TiN(111), in which the guest changes", "Ga at the interfaces of Cu (fcc), in which the other material or the faces that meet changes"], "method": "Plane-wave PAW r²SCAN, at a cutoff of 510 eV, with no spin–orbit coupling, zero-point energy or entropy. The periodic cell has 147 sites and one guest for every 0.66 nm² of the interface, 8.8 Å from its images. Its size is fixed, and its second interface, whose atoms are held, is 14.0 Å away across the Cu. The learned potential PET-MAD proposed forms at the interface from 19 starts. r²SCAN relaxed 4 of those forms, mostly the likeliest to be lowest. The perfect crystal, in a cell of 108 sites, was searched likewise. The starts had the guest both on sites and in holes, and an atom that it replaces goes to the perfect crystal. A guest beside a vacancy wasn't tried, and a large one may lie lower there. Nor was it tried on the sites of the TiN or inside that, where it may lie lower. Relaxations ran to 0.015 eV/Å, looser than the program's default, on 6 k-points with a Gaussian smearing of 0.25 eV. Each energy is a single point on 36 k-points, at a smearing of 0.15 eV, with a search for lower electronic states, extrapolated to no smearing. In those the program solves a few k-points and interpolates to the rest, which isn't its default, and the search's trials take a coarser mesh. The other cells' meshes are about as dense. The other methods are such single points on r²SCAN's lowest structures, scaled to their own volume of Cu: PBEsol (480 eV, lengths × 0.9964) and RPBE (480 eV, lengths × 1.0269). Neighbours are an element's atoms up to 1.25 times as far as its nearest. A segregation energy is a form's energy less that of the guest's lowest form in the perfect crystal, so a negative one means that the interface binds it. Whether the guest would dissolve or precipitate isn't tested.", "known_errors": "In our tests on 6 cases at interfaces, twice the area moved the lowest segregation energy by 0.04 eV on average (8% of the mean size, and at most 0.11 eV), and the change in the work of separation by 0.07 eV on average (8% of the mean size, and at most 0.18 eV). Harder searches on other potentials found a form over 0.05 eV lower, in the bulk or at the interface, in none of 20 random cases, and on the faces in 4 of 20. None of those tests had a compound wire or SiO2. ", "lab_check": "Too few measurements could be compared to pass or fail our segregation energies at interfaces. Against the only one, a loosely measured enthalpy at Al's interface with Al₂O₃, r²SCAN bound the guest too weakly, by 57% of the measured size.", "clean_interface": {"method": "r²SCAN", "surface_cells_of_wire_and_partner": [4, 3], "angle_between_their_shortest_lattice_vectors_deg": 30.0, "wire_strain_percent": 0, "partner_principal_strains_percent": [-2.4, -2.4], "wire_thickness_A": 14.0, "partner_thickness_A": 8.9, "wire_atoms_in_a_full_layer": 12, "wire_atoms_added_at_the_interface": 0, "wires_outer_layers": [{"atoms": 12, "spacing_from_the_partners_first_layer_A": 1.69}], "pairs_across_the_interface": {"Cu-N": {"shortest_A": 1.9, "within_2.44_A": {"pairs_per_nm2": 31.6, "mean_A": 2.13}}, "Cu-Ti": {"shortest_A": 2.81, "within_3.5_A": {"pairs_per_nm2": 27.1, "mean_A": 3.06}}}, "work_of_separation_J_m2": 2.07, "work_of_parting_one_layer_within_the_wire_J_m2": 3.47, "found_by": "learned potentials' searches over translations and the number of the wire's atoms, with the lowest forms relaxed in r²SCAN. The orientation and termination were chosen, and the interface was kept sharp."}, "in_the_perfect_crystal": [{"form": "in place of Cu", "r²SCAN": {"site_without_the_guest": {"neighbours": "12 Cu at a mean 2.53 Å", "Voronoi_volume_A3": 11.4}, "guest_to_neighbours_A": {"Cu": [2.55, 2.55, 2.55, 2.55, 2.55, 2.55, 2.55, 2.55, 2.55, 2.55, 2.55, 2.55]}, "guest_Voronoi_volume_A3": 11.7, "largest_move_of_the_host_A": 0.02, "guest_Bader_charge_e": 0.27}}], "at_the_interface": [{"form": "in place of Cu, 2.9 Å from the plane", "such_places_per_nm2": 13.55, "r²SCAN": {"site_without_the_guest": {"neighbours": "12 Cu at a mean 2.52 Å", "Voronoi_volume_A3": 11.4}, "guest_to_neighbours_A": {"Cu": [2.45, 2.53, 2.53, 2.54, 2.54, 2.54, 2.55, 2.55, 2.57, 2.57, 2.57, 2.58]}, "guest_Voronoi_volume_A3": 11.6, "largest_move_of_the_host_A": 0.03, "guest_Bader_charge_e": 0.29, "segregation_energy_eV": 0.02}}, {"form": "in place of Cu, 2.9 Å from the plane (the roomiest site)", "such_places_per_nm2": 4.52, "r²SCAN": {"site_without_the_guest": {"neighbours": "12 Cu at a mean 2.53 Å", "Voronoi_volume_A3": 11.5}, "guest_to_neighbours_A": {"Cu": [2.53, 2.54, 2.54, 2.54, 2.54, 2.54, 2.55, 2.55, 2.55, 2.58, 2.58, 2.58]}, "guest_Voronoi_volume_A3": 11.7, "largest_move_of_the_host_A": 0.02, "guest_Bader_charge_e": 0.29, "segregation_energy_eV": 0.04}}, {"form": "in place of Cu, 1.0 Å from the plane (the tightest site)", "such_places_per_nm2": 4.52, "r²SCAN": {"site_without_the_guest": {"neighbours": "1 N at a mean 1.90 Å and 9 Cu at a mean 2.50 Å", "Voronoi_volume_A3": 10.6}, "guest_to_neighbours_A": {"N": [1.91], "Cu": [2.45, 2.45, 2.45, 2.52, 2.52, 2.52, 2.58, 2.58, 2.58]}, "guest_Voronoi_volume_A3": 10.8, "largest_move_of_the_host_A": 0.04, "guest_Bader_charge_e": 0.59, "segregation_energy_eV": 0.13}}, {"form": "in place of Cu, 0.8 Å from the plane", "such_places_per_nm2": 13.55, "r²SCAN": {"site_without_the_guest": {"neighbours": "2 N at a mean 2.17 Å, 9 Cu at a mean 2.53 Å and 3 Ti at a mean 3.28 Å", "Voronoi_volume_A3": 10.9}, "guest_to_neighbours_A": {"N": [2.12, 2.14], "Cu": [2.51, 2.55, 2.56, 2.56, 2.56, 2.57, 2.57, 2.58, 2.59], "Ti": [2.89, 3.5, 3.51]}, "guest_Voronoi_volume_A3": 11.0, "largest_move_of_the_host_A": 0.1, "guest_Bader_charge_e": 0.78, "segregation_energy_eV": 0.27}}], "lowest_form": {"segregation_energy_eV": {"r²SCAN": 0.02, "PBEsol": 0.0, "RPBE": 0.01}, "agreement": "In r²SCAN, PBEsol and RPBE the value is within 0.05 eV of zero."}, "cohesion": {"method": "The cell is parted between its two materials by 13 Å of vacuum, with a dipole correction, and relaxed. The change in the work of separation is the guest's energy on the faces less that in its lowest form at the interface (Rice and Wang's measure), so a positive one strengthens it and a negative one embrittles it. This is ideal brittle parting, with no plasticity, and it matters only as far as the guest gathers there. r²SCAN relaxed 4 of the potential's forms on the faces. The two materials stay joined at the cell's second interface.", "lab_check": "This sort missed its lab check, of the sign of a guest's effect on adhesion. With the guest in the lowest form that counted on either face, r²SCAN (in some cases r²SCAN+rVV10) had the right sign in 12 of 13 cases where it lowers a measured adhesion, and in 6 of 11 where it raises one (3 of 11 before we found values on oxides' faces unsound, and stopped counting them). With the guest kept on the wire's face those were 9 of 13 and 9 of 11. Most of the measurements are loose, and a bare face can be far more reactive than a real one.", "with_the_guest_on_the_face_of_the_wire": {"form": "in place of Cu, 0.2 Å beyond the outermost plane of the face of Cu", "r²SCAN": {"site_without_the_guest": {"neighbours": "9 Cu at a mean 2.52 Å"}, "guest_to_neighbours_A": {"Cu": [2.54, 2.54, 2.54, 2.54, 2.54, 2.54, 2.69, 2.69, 2.69]}, "largest_move_of_the_host_A": 0.03, "guest_Bader_charge_e": 0.19, "change_in_work_function_eV": -0.01, "segregation_energy_eV": -0.48}, "change_in_work_of_separation_eV_per_guest": {"r²SCAN": -0.5, "PBEsol": -0.47, "RPBE": -0.38}}, "with_the_guest_on_the_face_of_the_other_material": {"form": "added, 1.6 Å beyond the outermost plane of the face of TiN", "r²SCAN": {"guest_to_neighbours_A": {"N": [2.3, 2.3, 2.3], "Ti": [3.07, 3.07, 3.07]}, "largest_move_of_the_host_A": 0.09, "guest_Bader_charge_e": 0.79, "change_in_work_function_eV": -1.04}}}, "structure": {"about": "The lowest form at the interface, relaxed in r²SCAN, in Å, from the guest outwards. The interface is normal to z.", "cell": [[7.585, 4.379, 0.0], [-7.585, 4.379, 0.0], [0.0, 0.0, 22.909]], "atoms": "Ga 0.00 0.00 0.00; Cu -1.28 -0.73 1.96; Cu 1.25 2.20 0.00; Cu 2.53 0.01 0.00; Cu 1.26 0.73 -2.08; Cu 1.26 -2.20 0.05; Cu -0.01 -1.47 -2.07; Cu -1.29 0.74 -2.07; Cu -1.28 2.20 0.05; Cu -0.03 1.45 2.12; Cu -2.57 0.01 0.00; Cu -1.30 -2.22 0.00; Cu 1.28 -0.74 2.12; Cu 2.51 -1.46 -2.06; Cu -0.02 2.92 -2.06; Cu -2.55 -1.46 -2.06; Cu -0.02 -2.90 2.11; Cu 2.51 1.48 2.11; Cu -2.56 1.48 2.11; N 1.25 0.73 3.70; N -1.28 -0.73 3.85; Cu 3.78 -0.73 1.95; Cu 1.25 3.65 1.95; Cu 3.78 2.19 0.05; Cu -0.02 -4.37 0.00; Cu 3.78 0.74 -2.06; Cu 2.52 2.92 -2.06; Cu 1.25 -3.65 -2.06; Cu 1.25 -0.73 -4.13; Cu -0.01 1.46 -4.13; Cu -1.28 -0.73 -4.13; Cu -3.81 2.18 0.00; Cu -3.79 -0.73 2.10; Cu -3.81 0.73 -2.07; N 1.25 -2.19 3.71; N -1.28 2.19 3.71; Ti -0.43 0.74 4.80; Cu 2.52 1.46 -4.12; Cu -0.02 -2.92 -4.12; Cu 5.06 0.00 0.00; Cu -5.06 0.00 0.00; Cu -2.55 1.46 -4.12; Ti 2.09 -0.73 4.79; Ti -0.43 -2.19 4.79; N -3.81 0.73 3.70; N 3.78 -0.73 3.85; N 1.25 3.65 3.85; Cu 5.03 1.44 2.10; Cu 3.78 -0.73 -4.12; Cu 5.04 -1.46 -2.06; Cu 2.51 -2.92 -4.12; Cu 1.25 3.65 -4.12; Cu -3.81 -0.73 -4.12; Ti 2.09 2.19 4.79; Cu -5.08 1.44 2.10; Ti -2.97 -0.73 4.79; N 3.78 2.19 3.71; Ti -0.44 3.65 4.79; Ti -2.96 2.19 4.79; N 0.41 -0.73 6.11; Cu -0.01 0.00 -6.19; N 0.40 2.19 6.11; N -2.13 0.73 6.11; Cu 1.25 -2.19 -6.17; Cu -1.28 2.19 -6.17; Cu 6.31 0.73 -2.07; Cu 5.04 1.46 -4.12; Cu 2.51 0.00 -6.19; Cu 1.25 2.19 -6.19; Cu -1.28 -2.19 -6.19; Cu -2.55 0.00 -6.19; Ti 4.62 0.74 4.79; Cu 6.33 -0.73 2.10; N 2.93 0.73 6.11; N -2.13 -2.19 6.11; N 2.93 -2.19 6.11; N 0.40 -3.65 6.11; Ti -5.49 0.74 4.79; N 6.30 0.73 3.70; Ti 1.25 0.73 7.34; Ti -1.28 -0.73 7.34; Cu 3.78 2.19 -6.17; Cu 6.30 -0.73 -4.12; Cu 3.77 -2.19 -6.18; N -4.65 -0.73 6.11; Ti 1.25 -2.19 7.34; Ti -1.28 2.19 7.34; Cu 5.04 0.00 -6.19; Cu -5.07 0.00 -6.19; N 5.46 -0.73 6.11; Ti 3.78 -0.73 7.34; Ti 1.25 3.65 7.34; Ti -3.81 0.73 7.34; Cu -0.01 -1.47 -8.24; Cu -1.28 0.74 -8.24; Cu 1.25 0.73 -8.28; Ti 3.77 2.19 7.34; N -0.44 0.73 8.57; Cu 2.50 -1.46 -8.24; Cu -0.03 2.92 -8.24; Cu -2.56 -1.46 -8.24; N 2.09 -0.73 8.57; N -0.44 -2.19 8.57; N 2.09 2.19 8.57; Cu 2.52 2.91 -8.24; Cu 1.25 -3.64 -8.23; Cu 3.78 0.74 -8.24; Cu -2.54 2.91 -8.24; N -2.97 -0.73 8.57; Cu -3.81 0.73 -8.28; N -0.44 3.65 8.57; N -2.97 2.19 8.57; Ti 6.30 0.73 7.34; N 4.62 0.73 8.57; Cu 7.57 0.00 -6.19; Ti 0.41 -0.73 9.89; Ti 0.40 2.19 9.89; Ti -2.13 0.74 9.89; N -5.50 0.73 8.57; Cu -1.28 -0.73 -10.18; Ti 2.93 0.74 9.89; Ti -2.13 -2.19 9.89; Cu 1.22 -0.73 -10.33; Cu 6.30 0.73 -8.28; Cu -0.01 1.48 -10.33; Ti 2.93 -2.19 9.89; Ti 0.40 -3.64 9.89; Cu 2.52 1.44 -10.33; Cu -2.54 1.44 -10.33; Cu -0.01 -2.94 -10.33; Cu 3.77 -0.73 -10.18; Cu 1.24 3.65 -10.18; N -1.28 -0.73 10.83; Ti -4.65 -0.73 9.89; Cu 2.52 -2.90 -10.33; Cu -2.53 -2.90 -10.33; Cu -3.84 -0.73 -10.33; N 1.24 0.73 10.97; N 1.24 -2.19 10.98; N -1.28 2.19 10.98; Ti 5.47 -0.73 9.89; N 3.77 -0.73 10.83; N 1.24 3.65 10.83; N -3.81 0.73 10.97; N 3.77 2.19 10.98; Cu 6.28 -0.73 -10.33; N 6.30 0.73 10.97"}, "run_times": ["relaxations with the learned potential PET-MAD, which propose the guest's sites, 3 runs (108 to 147 atoms): 125 to 215 s each on 16 vCPUs (AMD EPYC, Intel Xeon).", "r²SCAN relaxation, 10 runs (108 to 147 atoms): 95 to 543 s each on 8 vCPUs (AMD EPYC).", "r²SCAN single point, with a search for lower electronic states, in the DFT code (108 atoms): 36 s on one H200.", "r²SCAN single point, with a search for lower electronic states, in the DFT code, 5 runs (108 to 147 atoms): 513 to 3,846 s each on 16 vCPUs (AMD EPYC, Intel Xeon).", "PBEsol stresses of the perfect crystal, for its lattice, in the DFT code (1 atoms): 4 s on 16 vCPUs (AMD EPYC).", "PBEsol single point, with a search for lower electronic states, in the DFT code, 2 runs (108 to 147 atoms): 470 to 487 s each on 16 vCPUs (AMD EPYC, Intel Xeon).", "PBEsol single point, with a search for lower electronic states, in the DFT code, 2 runs (108 to 147 atoms): 22 to 31 s each on one H200.", "RPBE stresses of the perfect crystal, for its lattice, in the DFT code (1 atoms): 5 s on 16 vCPUs (AMD EPYC).", "RPBE single point, with a search for lower electronic states, in the DFT code, 2 runs (108 to 147 atoms): 606 to 1,462 s each on 16 vCPUs (Intel Xeon).", "RPBE single point, with a search for lower electronic states, in the DFT code, 4 runs (108 to 148 atoms): 30 to 44 s each on one H100.", "r²SCAN single point, with a search for lower electronic states, in the DFT code, 5 runs (147 to 148 atoms): 46 to 82 s each on one H100.", "RPBE single point, with a search for lower electronic states, in the DFT code, 2 runs (147 atoms): 29 to 37 s each on one H200.", "r²SCAN relaxation, 6 runs (147 to 148 atoms): 14 to 36 s each on one H100.", "PBEsol single point, with a search for lower electronic states, in the DFT code, 4 runs (147 to 148 atoms): 36 to 39 s each on one H100."]}